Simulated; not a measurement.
{"formula": "Ni2Pd5Au5", "space_group": "C2/m", "property": "magnetic ground state among collinear orders", "method": {"name": "r²SCAN", "program": "dft", "known_error": "On metals of V to Ni other than oxides and halides in our tests, it told rightly whether a magnet has a net moment or is an antiferromagnet in 82 of 96, made strong magnets' net moments 14% too large on average, and gave moments to 13 of 22 that have no magnetic order. Its competing phases and elements may have used any of our builds. Put on one zero, their energies agreed within 0.13 meV per atom in nine of ten, but about one magnetic run in fifty ended in another state."}, "notes": ["The moments are spins alone, and a site's is that within a sphere whose radius is about 0.4 of its atom's shortest bond.", "A label such as Pd1 counts that element's sites, in the structure's order.", "The values with spin–orbit coupling rest on a further run, with no atom moved and the spins started along c. All the others leave it out.", "Moments that are too large can reverse the polarisation's sign, as they do in iron.", "In our tests r²SCAN made most magnetic metals' net moments too large, a few by over half. A weak moment can be several times too large, and even a large one may not be real."], "caution": "Some of these results are doubtful; see the notes after them.", "structure": {"cell": {"a": 12.067, "b": 3.922, "c": 8.789, "beta": 117.28}, "sites": [["Ni", "4i", 0.3323, 0, 0.0028], ["Pd", "2a", 0, 0, 0], ["Pd", "4i", 0.0904, 0, 0.7665], ["Pd", "4i", 0.1671, 0, 0.5006], ["Au", "2d", 0, 0.5, 0.5], ["Au", "4i", 0.2483, 0, 0.2336], ["Au", "4i", 0.419, 0, 0.7566]], "relaxed_in": "r²SCAN", "starting_structure": "a calculated one from the Alexandria database"}, "values": {"magnetic_order": "ferromagnetic", "kind_of_order_is_decided_in_this_method": false, "net_moment_μB_per_formula_unit": 2.49, "magnetisation_T": 0.16, "site_moments_μB": {"Ni": 1.1, "Pd1": 0.05, "Pd2": 0.11, "Pd3": 0.04, "Au2": 0.04}, "spin_polarisation_at_fermi_level_percent": -48, "with_spin_orbit": {"sizes_of_spin_moments_μB": {"Ni": 1.09}, "net_spin_moment_μB_per_formula_unit": 2.53}, "without_it_on_the_same_k_points": {"sizes_of_spin_moments_μB": {"Ni": 1.11}, "net_spin_moment_μB_per_formula_unit": 2.57}, "list_of_orders": [{"order": "parallel spins", "energy_meV_per_magnetic_atom": 0}, {"order": "spins opposed in none of the Ni–Ni pairs at 2.78 Å, all at 4.07 Å and all at 7.77 Å", "energy_meV_per_magnetic_atom": 3.4}, {"order": "spins opposed in none of the Ni–Ni pairs at 2.78 Å, none at 4.07 Å and all at 7.77 Å", "energy_meV_per_magnetic_atom": 4.1}, {"order": "spins opposed in none of the Ni–Ni pairs at 2.78 Å, all at 4.07 Å and none at 7.77 Å", "energy_meV_per_magnetic_atom": 5.0}, {"order": "spins opposed in all of the Ni–Ni pairs at 2.78 Å, none at 4.07 Å and none at 7.77 Å", "energy_meV_per_magnetic_atom": 19.2}]}, "ground_state": {"method": "r²SCAN", "program": "dft", "energy_above_hull_meV_per_atom": 56}, "notes_on_the_results": {"notes": ["By their coarse meshes of k-points, the list's energies can be several meV off.", "The polarisation is averaged over about 0.1 eV, and is negative since it favours the minority spin.", "The magnetic order is undecided, since the lowest states are too close to rank with confidence. One of them has opposed spins and no net moment, and the values are for another.", "This is the lowest state found from 14 collinear starts. The list's distances and energies, per Ni, are from rougher runs with fewer k-points, on the structure relaxed from parallel spins. With the full k-points, and relaxed only where that promised a gain, the best other state of short period lies 0.3 meV per Ni higher. An order that turns over less often, as with two layers up and two down, or unevenly, as with one spin in four, lies closer to parallel spins, at +0.3 meV per Ni with the full k-points, but isn't counted as the best other state. The list leaves out further states, from +7.3 up."]}}